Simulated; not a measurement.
{"formula": "SnO", "space_group": "P4/nmm", "property": "relaxed structure and ground state", "method": {"name": "PBEsol", "program": "dft", "in_general": "The crystal is relaxed with density functional theory in a plane-wave PAW code, using PBEsol, a GGA functional, with spin. DFT starts from a learned potential's guess (PET-MAD or PET-OMat) where that lies near the starting structure, and from the starting structure too where the guess goes far. A few collinear magnetic orders are tried wherever a moment survives, and the relaxation keeps the starting symmetry unless such an order lowers it. All this is at 0 K, for perfectly ordered crystals, without zero-point energy, spin–orbit coupling, a Hubbard U or long-range dispersion forces."}, "structure": {"origin_choice": 2, "cell": {"a": 3.805, "c": 4.749}, "sites": [["Sn", "2c", 0.25, 0.25, 0.2425], ["O", "2a", 0.75, 0.25, 0]], "relaxed_in": "PBEsol", "starting_structure": "a measured one from the Crystallography Open Database", "before_relaxation": {"space_group": "P4/nmm", "origin_choice": 2, "cell": {"a": 3.799, "c": 4.841}, "sites": [["Sn", "2c", 0.25, 0.25, 0.2369], ["O", "2a", 0.75, 0.25, 0]]}}, "values": {"volume_Å3_per_atom": 17.19, "density_g_per_cm3": 6.51, "formation_energy_eV_per_atom": -1.324, "band_gap_eV": 0.0, "magnetic_order": "none"}, "measured": ["Measured at an unlisted temperature: a = 3.799 Å and c = 4.841 Å (Izumi, Journal of Solid State Chemistry, 1981; COD 1100021). The relaxed volume is 1.6% smaller. In the measured cell, the relaxed fractional coordinates put every atom within 0.03 Å of its measured place."], "notes_on_the_results": {"notes": ["Relaxed SnO: space group P4/nmm, 4 atoms in the primitive cell, 17.19 Å³ per atom, 6.51 g/cm³", "Neighbours: Sn has 4 O at 2.22 Å [SnO₄, all to one side, with angles of 74 and 118°]. O has 4 Sn at 2.22 Å. The shortest Sn–Sn distance is 3.54 Å.", "The strongest bonds, judged by their lengths, form layers, and the shortest contact between those is Sn–Sn at 3.64 Å.", "Formation energy: −1.324 eV per atom, from white Sn (space group I4_1/amd; PBEsol puts this form 26 meV per atom lower than grey Sn) and O₂ molecules.", "Magnetism: no moments survive from a start with parallel spins.", "Band gap (PBEsol): none, as the valence and conduction bands overlap, by at least 0.11 eV. The density of states at the Fermi level, averaged over about 0.1 eV, is 0.05 per eV per atom."]}, "run_times": {"this_calculation": ["PBEsol single point, 3 runs (4 atoms): from 3 s (108 k-points, spin-polarised) to 3 s (256 k-points, light settings) on 4 vCPUs (AMD EPYC), summing to 9 s.", "PBEsol relaxation, 3 runs (4 atoms): from 7 s (256 k-points, 8 steps) to 16 s (3,042 k-points, 5 steps) on 4 vCPUs (AMD EPYC), summing to 31 s.", "PBEsol single point with band energies, 3 runs (4 atoms, 600 k-points): from 3 s (bands at 16 k-points) to 6 s (bands at 899 k-points) on 4 vCPUs (AMD EPYC), summing to 15 s.", "Together these used 3.7 vCPU-minutes."]}}